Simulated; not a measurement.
{"formula": "MgGe(PO4)2", "space_group": "C2/m", "property": "surface energy and band edges", "of": {"face": "(0 0 1)", "termination": "half a plane of Ge, with O at 0.25 Å beneath it as cut"}, "method": {"name": "r²SCAN on a slab, with HSE06 for the band edges that are marked so", "program": "dft", "known_error": "In our tests on ten faces, ionisation energies were on average 0.4 eV off in HSE06 and 0.8 in r²SCAN, and up to 1.1 and 1.7 too low (MgO), and seven faces' affinities 0.3 and 0.4 eV off on average, and up to 0.9 and 1.2; the surface energy is untested."}, "notes": ["The band edges are the crystal's own, and leave out the face's states in the gap.", "The cut leaves half of one plane on each side, and a face that ends in a whole plane can have very different values.", "The cut breaks 15.2 Ge–O (1.83 to 1.92 Å) bonds per nm², for the two new faces together.", "The slab is bare and stoichiometric. A learned potential (PET-OMat) chose its cut and starting positions, from which r²SCAN relaxed it, with its middle held. A reconstruction may have been missed.", "The remaining notes are on the crystal's structure and ground state.", "The gap in r²SCAN is typically 20 to 30% too narrow, by our tests."], "caution": "Some of these results are doubtful; see the notes after them.", "values": {"surface_energy_J_per_m2": 1.09, "ionisation_energy_eV": 6.29, "electron_affinity_eV": 1.97, "ionisation_energy_hse06_eV": 7.15, "electron_affinity_hse06_eV": 1.63, "gap_at_face_eV": 2.92, "empty_surface_states_below_conduction_bottom_eV": 1.4, "tensile_surface_stress_averaged_over_directions_N_per_m": -1.9, "outer_atoms_move_out_from_slab_middle_A": {"Ge": -0.21}}, "structure": {"cell": {"a": 7.677, "b": 5.141, "c": 6.363, "beta": 91.11}, "sites": [["Mg", "2a", 0, 0, 0], ["Ge", "2c", 0, 0, 0.5], ["P", "4i", 0.3489, 0, 0.2656], ["O", "4i", 0.2349, 0, 0.4608], ["O", "4i", 0.2527, 0, 0.0609], ["O", "8j", 0.0312, 0.2522, 0.7204]], "relaxed_in": "r²SCAN", "starting_structure": "a calculated one, made by putting other elements into a structure from the Materials Project or the Crystallography Open Database and relaxing it with the learned potential PET-OMat", "slab": {"atoms": 72, "thickness_A": 19.1, "surface_cell": {"a": 4.62, "b": 8.61, "gamma": 82.7}}}, "ground_state": {"method": "r²SCAN", "program": "dft", "energy_above_hull_meV_per_atom": 29, "magnetic_order": "none"}, "notes_on_the_results": {"notes": ["Relaxing moves O atoms by up to 2.2 Å, so the values are of a face that has rearranged, and may no longer end as it was cut.", "The surface stress isn't converged with thickness: a thinner slab gives -2.3 N/m."]}, "run_times": {"this_property": ["The learned potential PET-OMat, first guess at the structure, which DFT may not use (12 atoms): 9 s on 4 vCPUs (AMD EPYC).", "The learned potential PET-OMat, screening and relaxations of candidate slabs, 3 runs (at most 128 atoms): from 2.6 min (1 face) to 11 min (13 faces) on 16 vCPUs, summing to 17 min.", "r²SCAN relaxation in a fixed cell, 6 runs (8 k-points, cell with vacuum): from 31 s (48 atoms, 8 steps) to 83 s (96 atoms, 7 steps) on 16 vCPUs (Intel Xeon), summing to 5.2 min.", "r²SCAN single point, 10 runs: from 12 s (24 atoms, 60 k-points) to 53 s (72 atoms, 15 k-points, cell with vacuum) on 16 vCPUs (Intel Xeon), summing to 4.6 min.", "r²SCAN single point, 2 runs (12 atoms): 9 s (100 k-points) and 10 s (120 k-points) on 4 vCPUs (Intel Xeon).", "r²SCAN single point with band energies, 3 runs (cell with vacuum): from 77 s (72 atoms, 10 k-points, bands at 22 k-points) to 2.1 min (96 atoms, 12 k-points, bands at 18 k-points) on 16 vCPUs (Intel Xeon), summing to 4.9 min.", "r²SCAN single point with band energies, 2 runs (12 atoms, bands at 1 k-point): 7 s (48 k-points) and 8 s (64 k-points) on 4 vCPUs (Intel Xeon).", "HSE06 single point with band energies (12 atoms, 48 k-points, bands at 2 k-points): 8 s on 16 vCPUs (AMD EPYC).", "HSE06 single point, 3 runs (6 k-points, cell with vacuum): from 46 s (48 atoms) to 3.0 min (60 atoms) on 16 vCPUs (Intel Xeon), summing to 5.5 min.", "Together these used 10 vCPU-hours.", "These runs were for 3 cuts of its faces together."]}}